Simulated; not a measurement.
{"formula": "RbPtPb2", "space_group": "Cmcm", "property": "relaxed structure and formation energy", "method": {"name": "r²SCAN", "program": "dft", "known_error": "On alloys and other crystals with few anions or none in our tests, it missed measured formation enthalpies by 0.05 eV per atom and volumes by 1.5% on average. Its competing phases and elements may have used any of our builds. Put on one zero, their energies agreed within 0.13 meV per atom in nine of ten, but about one magnetic run in fifty ended in another state."}, "notes": ["The values with spin–orbit coupling rest on a further run, with no atom moved. All the others leave it out. In our tests on four compounds of Pb, formation energies lay 0.12 eV per atom below measured enthalpies on average without the coupling, and 0.03 below with it.", "The hull is built from a list of measured and predicted phases of these elements, in the same method. Most of those were relaxed by a learned potential and then loosely by DFT, which in a few left the potential's cell as it was.", "In our tests the cohesive energies of 22 transition metals missed by 0.4 eV per atom on average, and a compound carries its elements' errors in proportion.", "Without spin–orbit coupling, which lowers free atoms of Tl, Pb, Bi and Po, the cohesive energy is too high.", "The states at the Fermi level are averaged over about 0.1 eV.", "The formation energy is relative to bcc Rb, fcc Pt and fcc Pb.", "Our list of phases has no other structure of this formula, so none was compared."], "structure": {"cell": {"a": 4.505, "b": 13.303, "c": 8.131}, "sites": [["Rb", "4c", 0, 0.0447, 0.25], ["Pt", "4c", 0, 0.7747, 0.25], ["Pb", "8f", 0, 0.3348, 0.051]], "relaxed_in": "r²SCAN", "before_relaxation": {"source": "a calculated one from the Alexandria database", "space_group": "Cmcm", "cell": {"a": 4.561, "b": 13.182, "c": 8.26}, "sites": [["Rb", "4c", 0, 0.0461, 0.25], ["Pt", "4c", 0, 0.7752, 0.25], ["Pb", "8f", 0, 0.336, 0.0513]]}}, "values": {"formation_energy_eV_per_atom": -0.357, "energy_above_hull_meV_per_atom": 0, "cohesive_energy_eV_per_atom": 3.37, "band_gap_eV": 0.0, "states_at_fermi_level_per_eV_per_atom": 0.41, "unenhanced_sommerfeld_coefficient_mJ_per_K2_per_mol_of_atoms": 0.96, "density_g_per_cm3": 9.47, "volume_Å3_per_atom": 30.46, "magnetic_order": "none", "formation_energy_with_spin_orbit_eV_per_atom": -0.327, "band_gap_with_spin_orbit_eV": 0.0, "states_at_fermi_level_with_spin_orbit_per_eV_per_atom": 0.38, "dimensions_of_bonding": 3, "is_polar": false, "nearest_neighbours_Å": {"Pt–Pb": 2.85, "Rb–Pt": 3.59}, "neighbours": {"Rb": "3 Pt (1 at 3.59 and 2 at 3.80 Å), 10 Pb (4 at 3.69, 4 at 3.94 and 2 at 4.18 Å) and 4 Rb (2 at 4.24 and 2 at 4.51 Å)", "Pt": "6 Pb (2 at 2.85 and 4 at 2.89 Å) and 3 Rb (1 at 3.59 and 2 at 3.80 Å)", "Pb": "3 Pt (1 at 2.85 and 2 at 2.89 Å), 3 Pb (1 at 3.24 and 2 at 3.29 Å) and 4 Rb (2 at 3.69 and 2 at 3.94 Å) [1 more Rb at 4.18 Å]"}, "lowest_mixture_of_other_formulas": [{"formula": "PtPb", "space_group": "P6_3/mmc", "share_of_atoms": 0.5, "formation_energy_eV_per_atom": -0.307, "structure_is_from": "the Materials Project"}, {"formula": "RbPb", "space_group": "I4_1/acd", "share_of_atoms": 0.5, "formation_energy_eV_per_atom": -0.366, "structure_is_from": "the Materials Project"}], "energy_above_that_mixture_meV_per_atom": -20}, "notes_on_the_results": {"notes": ["DFT reaches this structure both by itself and after a learned potential has taken the relaxation's first steps. No distortion of lower symmetry was looked for, except any that an order of spins or orbitals brings, so the crystal may be unstable against one.", "No lower state came from starting with parallel or opposed spins."]}, "run_times": {"relaxation_and_ground_state": ["The learned potential PET-MAD, first guess at the structure, which DFT may not use (8 atoms): 15 s on 4 vCPUs (AMD EPYC).", "r²SCAN single point, 7 runs (8 atoms): from 12 s (48 k-points, spin-polarised) to 40 s (144 k-points, spin-polarised, light settings) on 4 vCPUs (Intel Xeon), summing to 2.7 min.", "r²SCAN single point, 4 runs (16 atoms, 72 k-points, spin-polarised, light settings): 6 to 16 s each on 16 vCPUs, summing to 42 s.", "r²SCAN relaxation (8 atoms, 162 k-points, 6 steps): 16 s on 16 vCPUs (Intel Xeon).", "r²SCAN relaxation (8 atoms, 72 k-points, 4 steps): 19 s on 4 vCPUs (Intel Xeon).", "r²SCAN single point with band energies (8 atoms, 225 k-points, bands at 168 k-points): 14 s on 16 vCPUs (Intel Xeon).", "r²SCAN single point with density of states (8 atoms, 96 k-points, 768-point k-mesh for the density of states): 12 s on 16 vCPUs (Intel Xeon).", "r²SCAN+SOC single point with density of states (8 atoms, 96 k-points, 768-point k-mesh for the density of states): 31 s on 16 vCPUs (Intel Xeon).", "Together these used 44 vCPU-minutes."]}}